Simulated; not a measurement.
{"formula": "LaSc3Te6", "space_group": "P2_1/m", "property": "relaxed structure and formation energy", "method": {"name": "r²SCAN+rVV10", "program": "dft"}, "notes": ["A learned potential took the relaxation's first steps, and DFT finished it. No distortion of lower symmetry was looked for, except any that an order of spins or orbitals brings, so the crystal may be unstable against one.", "The values with spin–orbit coupling rest on a further run, with no atom moved. All the others leave it out.", "The hull is built from a list of measured and predicted phases of these elements, in the same method. Most of those were relaxed by a learned potential and then loosely by DFT, which in a few left the potential's cell as it was.", "In our tests the cohesive energies of 22 transition metals missed by 0.4 eV per atom on average, and a compound carries its elements' errors in proportion.", "A label such as Sc1 counts that element's sites, in the structure's order.", "The formation energy is relative to double hcp La, hcp Sc (ferromagnetic in r²SCAN+rVV10, unlike the real metal; the moments lower that metal by about 40 meV per Sc atom) and trigonal Te.", "Our list of phases has no other structure of this formula, so none was compared.", "Its band edges weren't searched for again with spin–orbit coupling, so its gap with that may be too wide. Its two gaps alone don't show whether spin–orbit coupling has inverted the bands."], "caution": "Some of these results are doubtful; see the notes after them.", "values": {"formation_energy_eV_per_atom": -1.526, "energy_above_hull_meV_per_atom": 32, "cohesive_energy_eV_per_atom": 4.72, "band_gap_eV": 0.22, "gap_is_direct": false, "least_direct_gap_eV": 0.25, "density_g_per_cm3": 5.76, "volume_Å3_per_atom": 29.96, "magnetic_order": "none", "formation_energy_with_spin_orbit_eV_per_atom": -1.517, "band_gap_with_spin_orbit_eV": 0.13, "least_direct_gap_with_spin_orbit_eV": 0.18, "dimensions_of_bonding": 3, "is_polar": false, "nearest_neighbours_Å": {"Sc–Te": 2.85, "La–Te": 3.25}, "neighbours": {"La": "8 Te at 3.25 to 3.35 Å", "Sc1": "6 Te (2 at 2.85, 1 at 2.91 and 3 at 2.94 Å) [ScTe₆ octahedron, angles 85 to 97°]", "Sc2": "6 Te at 2.92 to 2.98 Å [ScTe₆ octahedron, angles 82 to 96°]", "Sc3": "7 Te at 2.91 to 3.19 Å", "Te1": "2 Sc at 3.10 Å and 3 La (2 at 3.25 and 1 at 3.30 Å)", "Te2": "4 Sc (2 at 2.92, 1 at 2.94 and 1 at 2.98 Å)", "Te3": "4 Sc (2 at 2.91, 1 at 2.94 and 1 at 3.19 Å)", "Te4": "3 Sc (2 at 2.95 and 1 at 3.09 Å) and 2 La at 3.35 Å", "Te5": "3 Sc (2 at 2.85 and 1 at 2.94 Å) and 1 La at 3.35 Å", "Te6": "3 Sc (1 at 2.91 and 2 at 2.94 Å) and 2 La at 3.29 Å"}, "lowest_mixture_of_other_formulas": [{"formula": "Sc2Te3", "space_group": "Fddd", "share_of_atoms": 0.667, "formation_energy_eV_per_atom": -1.442, "structure_is_from": "the Materials Project"}, {"formula": "La3ScTe6", "space_group": "Pnnm", "share_of_atoms": 0.333, "formation_energy_eV_per_atom": -1.788, "structure_is_by_analogy": true}], "energy_above_that_mixture_meV_per_atom": 32}, "structure": {"cell": {"a": 12.098, "b": 4.25, "c": 12.357, "beta": 109.42}, "sites": [["La", "2e", 0.0519, 0.25, 0.2021], ["Sc", "2e", 0.1568, 0.25, 0.5864], ["Sc", "2e", 0.4434, 0.25, 0.3394], ["Sc", "2e", 0.68, 0.25, 0.001], ["Te", "2e", 0.1259, 0.25, 0.9681], ["Te", "2e", 0.3885, 0.25, 0.5574], ["Te", "2e", 0.4799, 0.25, 0.116], ["Te", "2e", 0.7264, 0.25, 0.77], ["Te", "2e", 0.7962, 0.25, 0.2514], ["Te", "2e", 0.9162, 0.25, 0.5868]], "relaxed_in": "r²SCAN+rVV10", "before_relaxation": {"source": "a calculated one from the Alexandria database", "space_group": "P2_1/m", "cell": {"a": 12.136, "b": 4.271, "c": 12.422, "beta": 109.33}, "sites": [["La", "2e", 0.0515, 0.25, 0.2017], ["Sc", "2e", 0.1553, 0.25, 0.5858], ["Sc", "2e", 0.4428, 0.25, 0.34], ["Sc", "2e", 0.6798, 0.25, 0.0019], ["Te", "2e", 0.1259, 0.25, 0.9681], ["Te", "2e", 0.3887, 0.25, 0.5579], ["Te", "2e", 0.4801, 0.25, 0.116], ["Te", "2e", 0.7274, 0.25, 0.7716], ["Te", "2e", 0.7966, 0.25, 0.2519], ["Te", "2e", 0.9148, 0.25, 0.5874]]}}, "notes_on_the_results": {"notes": ["With a gap as narrow as this crystal's, r²SCAN+rVV10 can put the wrong valley lowest, as it does in Ge.", "Through its 8 Te, La shares faces with 2 La and 1 Sc, edges with 2 La and 6 Sc, and corners with 6 Sc. Through its 6 Te, Sc1 shares edges with 3 La and 4 Sc, and corners with 2 La and 5 Sc (Sc–Te–Sc 120 to 131°). Through its 6 Te, Sc2 shares edges with 1 La and 6 Sc, and corners with 2 La and 4 Sc (Sc–Te–Sc 120 to 142°). Through its 7 Te, Sc3 shares a face with 1 La, edges with 2 La and 6 Sc, and corners with 2 La and 3 Sc.", "The relaxed crystal is itself among the listed phases, one from Alexandria.", "No moments survive from a start with parallel spins.", "The band gap is indirect, from Γ to a point near k = (0.18, 0, −0.12). At their nearest, the two edges' k-points lie 0.10 Å⁻¹ apart. The least direct gap lies at a point near k = (0.1, 0, 0.02). Here k is in the reciprocal axes of the conventional cell.", "In r²SCAN+rVV10, a gap as narrow as this crystal's is often half the real one, or less."], "on_the_method": {"known_error": "On compounds with a large volume per atom in our tests, it missed measured formation enthalpies by 0.06 eV per atom and volumes by 1.7% on average. Its competing phases and elements may have used any of our builds. Put on one zero, their energies agreed within 0.13 meV per atom in nine of ten, but about one magnetic run in fifty ended in another state."}}, "run_times": {"relaxation_and_ground_state": ["The learned potential PET-MAD, first guess at the structure, which DFT may not use (20 atoms): 14 s on 4 vCPUs (AMD EPYC).", "r²SCAN+rVV10 single point, 4 runs (20 atoms): from 11 s (20 k-points, spin-polarised, light settings) to 22 s (96 k-points) on 16 vCPUs (AMD EPYC), summing to 65 s.", "r²SCAN+rVV10 single point, 2 runs (20 atoms, 20 k-points): 14 s (light settings) and 18 s on 4 vCPUs (AMD EPYC).", "r²SCAN+rVV10 relaxation (20 atoms, 36 k-points, 5 steps): 19 s on 16 vCPUs (AMD EPYC).", "r²SCAN+rVV10 single point with band energies, 3 runs (20 atoms, 48 k-points): from 9 s (bands at 10 k-points) to 35 s (bands at 81 k-points) on 16 vCPUs (AMD EPYC), summing to 59 s.", "r²SCAN+rVV10+SOC single point with band energies (20 atoms, 20 k-points, bands at 13 k-points): 41 s on 16 vCPUs (AMD EPYC).", "Together these used 52 vCPU-minutes."]}}